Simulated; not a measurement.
{"formula": "LiAgHg2Br6", "space_group": "R-3", "property": "relaxed structure and formation energy", "method": {"name": "r²SCAN+rVV10", "program": "dft"}, "notes": ["A learned potential took the relaxation's first steps, and DFT finished it. No distortion of lower symmetry was looked for, except any that an order of spins or orbitals brings, so the crystal may be unstable against one.", "The values with spin–orbit coupling rest on a further run, with no atom moved. All the others leave it out.", "The hull is built from a list of measured and predicted phases of these elements, in the same method. Most of those were relaxed by a learned potential and then loosely by DFT, which in a few left the potential's cell as it was.", "In our tests the cohesive energies of 22 transition metals missed by 0.4 eV per atom on average, and a compound carries its elements' errors in proportion.", "The formation energy is relative to bcc Li, fcc Ag, solid Hg and solid Br₂.", "Our list of phases has no other structure of this formula, so none was compared.", "r²SCAN+rVV10 puts Cu's and Ag's filled d levels too high, so such a compound's gap is typically 1 to 2 eV too narrow, and can close."], "values": {"formation_energy_eV_per_atom": -0.729, "energy_above_hull_meV_per_atom": 30, "cohesive_energy_eV_per_atom": 2.25, "band_gap_eV": 1.59, "gap_is_direct": true, "least_direct_gap_eV": 1.59, "density_g_per_cm3": 6.03, "volume_Å3_per_atom": 27.41, "magnetic_order": "none", "formation_energy_with_spin_orbit_eV_per_atom": -0.726, "band_gap_with_spin_orbit_eV": 1.57, "least_direct_gap_with_spin_orbit_eV": 1.57, "dimensions_of_bonding": 3, "is_polar": false, "nearest_neighbours_Å": {"Hg–Br": 2.57, "Li–Br": 2.7, "Ag–Br": 2.83}, "neighbours": {"Li": "6 Br at 2.70 Å [LiBr₆ octahedron]", "Ag": "6 Br at 2.83 Å [AgBr₆ octahedron]", "Hg": "3 Br at 2.57 Å [HgBr₃ trigonal plane]", "Br": "1 Hg at 2.57 Å, 1 Li at 2.70 Å and 1 Ag at 2.83 Å"}, "lowest_mixture_of_other_formulas": [{"formula": "HgBr2", "space_group": "Cmc2_1", "share_of_atoms": 0.6, "formation_energy_eV_per_atom": -0.542, "structure_is_from": "the Materials Project"}, {"formula": "AgBr", "space_group": "Fm-3m", "share_of_atoms": 0.2, "formation_energy_eV_per_atom": -0.436, "structure_is_from": "the Materials Project"}, {"formula": "LiBr", "space_group": "Fm-3m", "share_of_atoms": 0.2, "formation_energy_eV_per_atom": -1.736, "structure_is_from": "the Materials Project"}], "energy_above_that_mixture_meV_per_atom": 30}, "structure": {"cell": {"a": 7.097, "c": 18.853}, "sites": [["Li", "3a", 0, 0, 0], ["Ag", "3b", 0, 0, 0.5], ["Hg", "6c", 0, 0, 0.2521], ["Br", "18f", 0.0113, 0.368, 0.7488]], "relaxed_in": "r²SCAN+rVV10", "before_relaxation": {"source": "a calculated one from the Alexandria database", "space_group": "R-3", "cell": {"a": 7.191, "c": 19.998}, "sites": [["Li", "3a", 0, 0, 0], ["Ag", "3b", 0, 0, 0.5], ["Hg", "6c", 0, 0, 0.2549], ["Br", "18f", 0.0089, 0.3663, 0.7484]]}}, "notes_on_the_results": {"notes": ["Through its 6 Br, Li shares corners with 6 Ag and 6 Hg. Through its 6 Br, Ag shares corners with 6 Li and 6 Hg. Through its 3 Br, Hg shares corners with 3 Li and 3 Ag.", "No moments survive from a start with parallel spins.", "The band gap is direct, at Γ."], "on_the_method": {"known_error": "On compounds with a large volume per atom in our tests, it missed measured formation enthalpies by 0.06 eV per atom and volumes by 1.7% on average. Its competing phases and elements may have used any of our builds. Put on one zero, their energies agreed within 0.13 meV per atom in nine of ten, but about one magnetic run in fifty ended in another state."}}, "run_times": {"relaxation_and_ground_state": ["The learned potential PET-MAD, first guess at the structure, which DFT may not use (10 atoms): 9 s on 4 vCPUs (AMD EPYC).", "r²SCAN+rVV10 single point, 3 runs (10 atoms): from 8 s (3×3×3 k-mesh) to 19 s (162 k-points) on 4 vCPUs (Intel Xeon), summing to 40 s.", "r²SCAN+rVV10 relaxation (10 atoms, 50 k-points, 5 steps): 6 s on 16 vCPUs (Intel Xeon).", "r²SCAN+rVV10 single point with band energies, 2 runs (10 atoms, 50 k-points): 10 s (bands at 3 k-points) and 19 s (bands at 40 k-points) on 4 vCPUs (Intel Xeon).", "r²SCAN+rVV10+SOC single point with band energies (10 atoms, 3×3×3 k-mesh, bands at 8 k-points): 9 s on 16 vCPUs (Intel Xeon).", "Together these used 9.2 vCPU-minutes."]}}